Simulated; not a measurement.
{"formula": "CaCu3Ga2Sb2O12", "space_group": "Pn-3", "property": "phonon spectrum", "method": {"name": "harmonic phonons by finite displacements in r²SCAN", "program": "The DFT code for the forces and phonopy 4.13 for the interpolation, with our own scripts for the force constants and sums", "known_error": "In our tests of r²SCAN on magnetic insulators, mostly with a U, the highest optical frequency at Γ, without any longitudinal shift, was typically 1% from the measured one and at worst 35% (17 crystals), and the entropy, which lacks the spins' part, up to 22% too low (4)."}, "notes": ["The force constants are from frozen waves at 4 distinct wavevectors, on a superlattice that is at least 14 Å across.", "The LO–TO splitting is from Born charges and ε∞ found by perturbation theory with PBEsol+U, on the crystal as relaxed in PBEsol+U, with a U of 7 eV on Cu, so the longitudinal modes and the highest frequency are less sure than the rest.", "The sums over the modes are given whether or not the crystal survives to each temperature, and leave out anharmonicity, thermal expansion and the spins' part.", "An instability between the calculated wavevectors could be missed, as could a weak one to a uniform strain.", "The Debye temperature is that of a Debye spectrum with the same mean frequency, and can lie far from the usual one, which rests on the sound waves.", "The dispersion's lines are in the reciprocal axes of the conventional cell, and run from Γ up to the wave that doubles the primitive cell. A point with * is interpolated, which is least sure for the lowest branches, and can make a real mode imaginary. At ζ = 0 the longitudinal modes have their shift for that direction. Only the lowest and the highest modes are listed, and … stands for the rest.", "The values leave out spin–orbit coupling.", "The remaining notes are on the crystal's structure and ground state.", "r²SCAN can choose the wrong magnetic order, or give one to a crystal that really has none."], "caution": "The crystal's structure or ground state is in some doubt; see the notes after the results.", "values": {"has_imaginary_modes": false, "highest_frequency_cm-1": 732, "optical_frequencies_at_gamma_cm-1": [110, 110, 110, 131, 131, 131, 141, 141, 141, 144, 144, 144, 151, 151, 151, 157, 157, 176, 179, 179, 179, 182, 182, 182, 185, 185, 185, 208, 208, 208, 213, 213, 213, 225, 225, 225, 231, 231, 231, 254, 255, 255, 255, 260, 260, 269, 269, 269, 277, 277, 277, 285, 285, 287, 287, 287, 323, 323, 323, 343, 343, 343, 362, 362, 369, 369, 369, 417, 417, 417, 421, 421, 421, 429, 453, 475, 475, 475, 504, 504, 504, 505, 505, 505, 505, 505, 509, 518, 518, 518, 535, 565, 565, 565, 577, 577, 608, 608, 620, 620, 620, 632, 644, 644, 644, 652, 652, 662, 662, 662, 690, 690, 690, 703, 703, 703, 724], "frequencies_at_zone_boundary_cm-1": {"X": [83, 83, 84, 84, 129, 129, 138, 138, 142, 142, 143, 143, 149, 149, 149, 149, 154, 154, 159, 159, 163, 163, 178, 178, 179, 179, 180, 180, 184, 184, 194, 194, 210, 210, 218, 218, 224, 224, 228, 228, 236, 236, 239, 239, 248, 248, 261, 261, 272, 272, 279, 279, 287, 287, 299, 299, 301, 301, 308, 308, 309, 309, 340, 340, 342, 342, 360, 360, 385, 385, 414, 414, 420, 420, 439, 439, 450, 450, 470, 470, 491, 491, 497, 497, 505, 505, 505, 505, 523, 523, 529, 529, 549, 549, 572, 572, 580, 580, 589, 589, 595, 595, 614, 614, 634, 634, 642, 642, 648, 648, 653, 653, 702, 702, 708, 708, 708, 708, 721, 721], "M": [105, 105, 110, 110, 114, 114, 116, 116, 135, 135, 142, 142, 149, 149, 154, 154, 162, 162, 163, 163, 174, 174, 176, 176, 181, 181, 193, 193, 194, 194, 204, 204, 205, 205, 217, 217, 219, 219, 226, 226, 238, 238, 245, 245, 247, 247, 257, 257, 258, 258, 267, 267, 285, 285, 301, 301, 310, 310, 313, 313, 315, 315, 341, 341, 343, 343, 346, 346, 378, 378, 417, 417, 431, 431, 436, 436, 458, 458, 473, 473, 477, 477, 496, 496, 506, 506, 512, 512, 525, 525, 530, 530, 558, 558, 568, 568, 575, 575, 589, 589, 602, 602, 611, 611, 623, 623, 625, 625, 636, 636, 650, 650, 707, 707, 714, 714, 718, 718, 725, 725], "R": [118, 118, 121, 121, 121, 131, 131, 131, 136, 136, 141, 141, 141, 147, 147, 147, 152, 152, 152, 156, 156, 156, 182, 183, 190, 190, 190, 197, 197, 197, 208, 208, 208, 213, 213, 213, 229, 229, 229, 229, 239, 239, 239, 241, 241, 247, 256, 256, 271, 271, 271, 287, 287, 287, 292, 292, 292, 309, 309, 312, 312, 312, 313, 313, 357, 357, 357, 362, 362, 362, 421, 432, 436, 436, 436, 451, 451, 451, 475, 475, 475, 498, 501, 501, 501, 503, 503, 519, 520, 520, 532, 532, 532, 567, 567, 567, 582, 582, 582, 604, 604, 613, 613, 614, 614, 614, 621, 621, 621, 629, 629, 629, 703, 712, 718, 718, 718, 732, 732, 732]}, "dispersion_cm-1": {"(ζ, 0, 0)": {"ζ = 0": [0, 0, 0, 110, 110, 112, 131, 131, 131, 141, 141, 143, 144, 144, 151, 151, 151, 151, 157, 157, 176, 179, 179, 179, 182, 182, 184, "…", 662, 662, 690, 690, 690, 703, 703, 703, 720, 724], "ζ = 1/4*": [44, 44, 81, 107, 112, 121, 127, 129, 135, 138, 143, 143, 145, 146, 149, "…", 705, 706, 711, 716, 725], "ζ = 1/2": [83, 83, 84, 84, 129, 129, 138, 138, 142, 142, 143, 143, 149, 149, 149, 149, 154, 154, 159, 159, 163, 163, 178, 178, 179, 179, 180, 180, 184, 184, "…", 653, 653, 702, 702, 708, 708, 708, 708, 721, 721]}, "(ζ, ζ, 0)": {"ζ = 0": [0, 0, 0, 110, 110, 112, 131, 131, 131, 141, 141, 143, 144, 144, 151, 151, 151, 151, 157, 157, 176, 179, 179, 179, 182, 182, 184, "…", 662, 662, 690, 690, 690, 703, 703, 703, 720, 724], "ζ = 1/4*": [62, 63, 111, 115, 115, 120, 122, 128, 131, 136, 141, 141, 145, 150, 151, "…", 709, 711, 715, 716, 727], "ζ = 1/2": [105, 105, 110, 110, 114, 114, 116, 116, 135, 135, 142, 142, 149, 149, 154, 154, 162, 162, 163, 163, 174, 174, 176, 176, 181, 181, 193, 193, 194, 194, "…", 650, 650, 707, 707, 714, 714, 718, 718, 725, 725]}, "(ζ, ζ, ζ)": {"ζ = 0": [0, 0, 0, 110, 110, 112, 131, 131, 131, 141, 141, 143, 144, 144, 151, 151, 151, 151, 157, 157, 176, 179, 179, 179, 182, 182, 184, "…", 662, 662, 690, 690, 690, 703, 703, 703, 720, 724], "ζ = 1/4*": [76, 76, 118, 120, 120, 124, 124, 125, 134, 139, 139, 143, 143, 144, 156, 158, 158, 159, 163, 163, 171, 171, 172, "…", 708, 708, 709, 717, 718, 718, 729], "ζ = 1/2": [118, 118, 121, 121, 121, 131, 131, 131, 136, 136, 141, 141, 141, 147, 147, 147, 152, 152, 152, 156, 156, 156, 182, 183, 190, 190, 190, 197, 197, 197, 208, 208, 208, 213, 213, 213, 229, "…", 629, 629, 629, 703, 712, 718, 718, 718, 732, 732, 732]}}, "density_of_states": {"bin_width_cm-1": 40, "percent_of_modes": [0, 1, 3, 11, 11, 9, 8, 8, 5, 2, 5, 4, 7, 4, 6, 7, 3, 5, 2]}, "mean_frequency_cm-1": 365, "mean_frequency_by_element_cm-1": {"Ca": 187, "Cu": 217, "Ga": 228, "Sb": 245, "O": 460}, "debye_temperature_of_the_mean_frequency_K": 701, "widest_gap_cm-1": 28, "branch_groups": [{"branches": 70, "range_cm-1": [0, 400], "kinetic_energy_percent": {"O": 36, "Cu": 24, "Ga": 16, "Sb": 15}}, {"branches": 8, "range_cm-1": [413, 458], "kinetic_energy_percent": {"O": 91}}, {"branches": 34, "range_cm-1": [468, 662], "kinetic_energy_percent": {"O": 94}}, {"branches": 8, "range_cm-1": [690, 732], "kinetic_energy_percent": {"O": 95}}], "zero_point_energy_meV_per_atom": 68.0, "vibrational_free_energy_meV_per_atom": {"50 K": 68, "100 K": 67, "200 K": 59, "298 K": 44, "600 K": -38, "1000 K": -202}, "vibrational_entropy_J_per_K_mol_atoms": {"50 K": 0.7, "100 K": 3.7, "200 K": 11.3, "298 K": 18.1, "600 K": 33.0, "1000 K": 45.1}, "isochoric_heat_capacity_J_per_K_mol_atoms": {"50 K": 2.0, "100 K": 7.3, "200 K": 14.9, "298 K": 18.9, "600 K": 23.1, "1000 K": 24.2}, "isochoric_specific_heat_at_298_K_J_per_g_K": 0.47, "mean_on_site_force_constant_N_per_m": {"Ca": 94, "Cu": 218, "Ga": 246, "Sb": 578, "O": 227}, "rms_displacement_along_one_axis_at_298_K_Å": {"Ca": 0.085, "Cu": 0.066, "Ga": 0.058, "Sb": 0.049, "O": 0.073}, "rms_displacement_along_one_axis_at_0_K_Å": {"Ca": 0.05, "Cu": 0.038, "Ga": 0.035, "Sb": 0.027, "O": 0.053}}, "structure": {"origin_choice": 2, "cell": {"a": 7.458}, "sites": [["Ca", "2a", 0.25, 0.25, 0.25], ["Cu", "6d", 0.25, 0.75, 0.75], ["Ga", "4b", 0, 0, 0], ["Sb", "4c", 0.5, 0.5, 0.5], ["O", "24h", 0.0543, 0.573, 0.7498]], "relaxed_in": "r²SCAN", "starting_structure": "a calculated one from the Open Quantum Materials Database"}, "ground_state": {"method": "r²SCAN", "program": "dft", "energy_above_hull_meV_per_atom": 32, "magnetic_order": "ferromagnetic"}, "notes_on_the_results": {"notes": ["The optical frequencies at Γ are without the shift of the longitudinal modes, which takes none above the highest.", "The zone's boundary is listed only where a wave doubles the cell. The softest mode there has 35% of its kinetic energy on Sb, 23% on O, 21% on Cu and 17% on Ga, and moves the atoms mostly across the wavevector.", "The forces are those of its calculated ferromagnetic order at 0 K.", "The remaining notes are on the crystal's structure and ground state.", "Without a U, the gap in r²SCAN of a compound with moments on an open d shell can be several times too narrow."]}, "run_times": {"this_property": ["r²SCAN single point, 52 runs (spin-polarised): from 36 s (40 atoms, 128 k-points) to 9.2 min (80 atoms, 64 k-points) on 16 vCPUs (AMD EPYC), summing to 4.5 h.", "PBEsol+U single point, 2 runs (40 atoms, 3×3×3 k-mesh, spin-polarised): 17 s each on 4 vCPUs (AMD EPYC).", "PBEsol+U single point (40 atoms, 5×5×5 k-mesh, spin-polarised): 18 s on 16 vCPUs (AMD EPYC).", "PBEsol+U search for the lowest filling of the orbitals (40 atoms, 2×2×2 k-mesh, spin-polarised, light settings): 1.9 min on 4 vCPUs (AMD EPYC).", "PBEsol+U relaxation (40 atoms, 3×3×3 k-mesh, spin-polarised, 5 steps): 15 s on 16 vCPUs (AMD EPYC).", "PBEsol+U single point with band energies, 3 runs (40 atoms, 5×5×5 k-mesh, spin-polarised): from 18 s (bands at 10 k-points) to 22 s (bands at 9 k-points) on 16 vCPUs (AMD EPYC), summing to 59 s.", "PBEsol+U DFPT permittivity and Born charges with their ground state (40 atoms, 54 k-points, 96-point k-mesh for the field's response in a reduced basis, spin-polarised): 8.2 min on 32 vCPUs (AMD EPYC).", "phonopy, phonon spectrum and thermal properties from given force constants (40 atoms): 11 s on 4 vCPUs (Intel Xeon).", "phonopy, phonon density of states from given force constants (40 atoms): 2 s on 4 vCPUs (Intel Xeon).", "phonopy, phonon dispersion from given force constants (40 atoms): 2 s on 4 vCPUs (Intel Xeon).", "Together these used 77 vCPU-hours."]}}